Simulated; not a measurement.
{"step": "AlClI3* → AlI3* + Cl*", "face": "θ-CuAl₂(001)", "about": "Part of a network of reactions for the thermal atomic layer deposition of CuAl2 on itself. The slab was cut from the crystal at rev-vdW-DF2's lattice (a = 6.044, c = 4.870 Å), and is 7.1 Å thick, with its lowest 55% of atoms held and Al outermost. In rev-vdW-DF2 it had the lowest surface energy of 29 endings of 9 low-index faces that aren't polar, each in its smallest cell, at chemical potentials midway between those of the film's equilibria with its two neighbouring solids. In rev-vdW-DF2's tests of this slab with Cl, CO and an adatom, a finer k-mesh than the energies' moved an energy of adsorption by up to 0.07 eV (5.8%), a wider cell (where the site was the same) by 0.02 eV (1.8%), and more held layers by 0.10 eV (8.0%), where the percentages are of those energies' mean size. The film is taken to be this form of the crystal, though it may grow in another, or be amorphous.", "method": "Plane-wave PAW DFT in our DFT code. rev-vdW-DF2 made the structures and vibrations, from starts that learned potentials proposed, and r²SCAN+rVV10, optB88-vdW and RPBE are single points on those structures. optB88-vdW is close kin to rev-vdW-DF2, so their agreement shows little, and RPBE has no dispersion, so it binds large fragments too weakly. A star marks what is adsorbed. Each fragment is alone in its cell on a clean face, where a film that grows is crowded and rough. Energies are electronic, with no zero-point energy unless they say so. The slab is Al64Cu24, with its lowest 48 atoms held, in a cell of 1.46 nm² by 25 Å, with a dipole correction. Its k-mesh is 3×3 for structures and 3×3 for energies, which are extrapolated from a Gaussian smearing of 0.2 eV. Each energy had a search for lower electronic states. rev-vdW-DF2's also tested for a magnet, and the other methods have spin only where it found one. Wavenumbers are with the slab held still, so by the reduced mass the stretch of a bond to one of its atoms is too low, by up to about half where that atom is much the lighter. Reactants and products are each at their lowest found, and apart, from runs that aren't among those timed here. For a metal complex that any cycle doses, a whole silane, H2, O2, O3 and N2O, that is only among the forms in which it lands from the gas. Atoms count as bonded within 1.22 times the sum of their covalent radii plus 0.1 Å, and hollows of different stacking aren't told apart.", "search": "The learned potential PET-MAD began 18 scans and 40 guesses with the bonds half made, and refined the lowest, which it also tried at 24 other places. Another learned potential climbed from 32 copies of the lowest tops. DFT tried 3 of the lowest paths, and a lower one may exist. Moves between sites and conformers are taken to be faster than the step. One calculator jumped between all these structures, which is the likely cause of any warning on its trajectory's energy.", "known_errors": ["Against 15 barriers of small molecules on Ru, Rh, Ir and NiAl, derived from measurements (three are those of functionals that match molecular beams, one of them RPBE), the mean absolute error was 0.41 eV (46% of the mean size) in rev-vdW-DF2, 0.50 (55%) in r²SCAN+rVV10, 0.35 (39%) in optB88-vdW and 0.16 (18%) in RPBE. On average rev-vdW-DF2 put the 7 from the gas 0.56 eV (77%) too low, the 5 splittings on the surface 0.29 eV (31%) too low and the 3 recombinations 0.28 eV (22%) too high. In rev-vdW-DF2, 29 differences between them of over 0.2 eV (0.87 on average) were 58% off, and 86% had the right sign. So rev-vdW-DF2 missed our pass mark (0.2 eV and 25%, with differences under 50% off and 85% right in sign). RPBE met it. Trends between faces are barely tested. No measured case had a halogen, a precursor or a large ligand, or was on Mo or a silicide.", "In all 26 whole reactions that were checked against tabulated enthalpies (of metal halides, carbonyls and RuO₄), all four methods put the way from the gaseous precursor to the film too far uphill, by a mean 1.6 to 1.9 eV a molecule (47% to 57% of the mean size). Their spread doesn't show this error, and how it's shared among the steps is unknown.", "A random 162 steps were searched again on PET-MAD alone, about three times as hard and from another seed. In rev-vdW-DF2 its top was over 0.1 eV lower (about 14% of a typical barrier) in 24, and that much higher in 11. Only 10 of the lower ones were converged saddles that lead to the products, and those were at most 0.5 eV lower.", "As a test of the program alone, VASP made r²SCAN+rVV10 single points on the same structures for 1099 steps of smaller fragments without spin. Its barriers differed from our DFT code's by a mean 0.004 eV (0.6% of their mean size), and by at most 0.03."], "outcome": "In DFT a rough band between a minimum of the reactants and one of the products showed no saddle above both, so the top is the highest minimum on it.", "top_above_the_reactants_eV": {"rev-vdW-DF2": -0.05, "r²SCAN+rVV10": 0.2, "optB88-vdW": -0.07, "RPBE": 0.11, "range": "0.27 eV, 251% of their mean size (0.27 eV without RPBE)"}, "rates": {"about": "By transition-state theory, at kT/h over the highest in free energy of the top and the two sides, with no tunnelling, diffusion or count of equivalent paths. Where two fragments meet, a constant is per site, and is to be multiplied by both coverages. The adsorbate's atoms vibrate harmonically on a rigid slab, with imaginary modes and those under 50 cm⁻¹ raised to that, which understates the entropy of what is loosely bound.", "°C": [200, 300, 400], "forward": {"rev-vdW-DF2_zero_point_change_to_the_top_eV": -0.02, "rev-vdW-DF2_prefactor_over_the_top_at_300_°C_per_s": "6.8e+13", "log10_rate_constant_per_s": {"rev-vdW-DF2": [13.0, 13.1, 13.1], "r²SCAN+rVV10": [11.7, 12.2, 12.5], "optB88-vdW": [13.0, 13.1, 13.1], "RPBE": [12.8, 13.0, 13.1], "range": [1.3, 0.9, 0.6], "range_without_RPBE": [1.3, 0.9, 0.6]}}, "backward": {"rev-vdW-DF2_zero_point_change_to_the_top_eV": -0.02, "rev-vdW-DF2_prefactor_over_the_top_at_300_°C_per_s": "2.6e+13", "log10_rate_constant_per_s": {"rev-vdW-DF2": [10.5, 11.0, 11.3], "r²SCAN+rVV10": [10.2, 10.8, 11.3], "optB88-vdW": [9.9, 10.4, 10.8], "RPBE": [8.2, 9.2, 9.8], "range": [2.3, 1.8, 1.5], "range_without_RPBE": [0.6, 0.6, 0.5]}}}, "in_rev-vdW-DF2": {"apart": {"AlClI3*": "Al to 1 Al; Cl to 1 Al; I to 1 Al (×2)", "AlI3*": "Al to 1 Al; I to 1 Al (×2)", "Cl*": "Cl to 1 Al"}, "along_the_path": {"before": {"eV_against_the_top_on_the_structures_mesh": 0.0, "parting_Al1–Cl2_Å": 2.62, "bonded": "Al to 1 Al; Cl to 1 Al; I to 1 Al (×3)"}, "top": {"eV_against_the_top_on_the_structures_mesh": 0.0, "parting_Al1–Cl2_Å": 2.62, "bonded": "Al to 1 Al; Cl to 1 Al; I to 1 Al (×3)"}, "after": {"eV_against_the_top_on_the_structures_mesh": -0.06, "parting_Al1–Cl2_Å": 3.65, "bonded": "Al to 2 Al; Cl to 1 Al; I to 1 Al (×3)"}}, "at_the_top": {"bonds_to_the_slab_Å": {"Al1–Al(s)": [2.52], "Cl2–Al(s)": [2.32], "I3–Al(s)": [2.77], "I4–Al(s)": [2.75], "I5–Al(s)": [2.88]}, "own_bonds_Å": {"Al1–Cl2": 2.62, "Al1–I3": 2.99, "Al1–I4": 2.98, "Al1–I5": 2.8}, "bader_charge_e": -2.06, "bader_charges_e": {"Al1": 0.82, "Cl2": -0.86, "I3": -0.66, "I4": -0.68, "I5": -0.68}, "work_function_eV": {"clean": 4.06, "with_it": 4.56}, "largest_move_of_a_slab_atom_Å": 0.46, "wavenumbers_cm-1": "21 28 35 41 44 54 56 61 89 98 103 114 176 217 285", "structure_Å": "Al1 0.00 0.00 2.39; Cl2 -0.10 -2.61 2.60; I3 2.94 0.01 2.97; I4 0.10 2.94 2.87; I5 -2.75 0.03 2.93; Al(s) 0.50 -0.23 -0.06; Al(s) -0.41 -3.15 0.36; Al(s) 3.44 0.65 0.32; Al(s) -0.52 2.68 0.20; Al(s) -2.43 0.77 0.16"}}, "notes": ["Another path has a saddle in rev-vdW-DF2, at +0.25 eV from this top.", "In rev-vdW-DF2, optB88-vdW the top lies below the reactants or the products, so the barrier is only the rise to the higher of those."], "run_times": ["a search for a fragment's poses with the learned potential PET-MAD (93 atoms): 613 s on 16 vCPUs (AMD EPYC).", "a search for a step's saddles with the learned potential PET-MAD (93 atoms): 588 s on 16 vCPUs (AMD EPYC).", "rev-vdW-DF2 search for a saddle and its ends in our DFT code, with the learned potential PET-MAD choosing the steps, 2 runs (93 atoms): 593 to 1,188 s each on 16 vCPUs (AMD EPYC).", "rev-vdW-DF2 relaxation of a slab in our DFT code (88 atoms): 45 s on 16 vCPUs (AMD EPYC).", "rev-vdW-DF2 single point on a slab in our DFT code, with a search for lower electronic states, 3 runs (88 to 93 atoms): 29 to 410 s each on 16 vCPUs (AMD EPYC).", "r²SCAN+rVV10 single point on a slab in our DFT code, with a search for lower electronic states, 2 runs (88 to 93 atoms): 112 to 158 s each on 16 vCPUs (AMD EPYC).", "optB88-vdW single point on a slab in our DFT code, with a search for lower electronic states, 2 runs (88 to 93 atoms): 32 to 50 s each on 16 vCPUs (AMD EPYC).", "RPBE single point on a slab in our DFT code, with a search for lower electronic states, 2 runs (88 to 93 atoms): 34 to 45 s each on 16 vCPUs (AMD EPYC).", "searches for saddles and their ends with a learned potential, and not DFT (93 atoms): 25 s on one shared H100.", "rev-vdW-DF2 force constants of an adsorbate by finite differences in our DFT code (93 atoms): 746 s on 16 vCPUs (AMD EPYC)."]}